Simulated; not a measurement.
{"formula": "YCu4Si2", "space_group": "Cmmm", "property": "electric field gradients and quadrupole couplings", "method": {"name": "r²SCAN", "program": "dft", "known_error": "In our tests on 74 crystals, 83 quadrupole couplings of various elements lay typically 10% from the measured ones, and within 25% four times in five, though small ones can be far off."}, "caution": "Some of these results are doubtful; see the notes after them.", "values": {"sites": null}, "structure": {"cell": {"a": 3.973, "b": 12.763, "c": 3.99}, "sites": [["Y", "2a", 0, 0, 0], ["Cu", "4i", 0, 0.3122, 0], ["Cu", "4j", 0, 0.189, 0.5], ["Si", "4j", 0, 0.4061, 0.5]], "relaxed_in": "r²SCAN", "starting_structure": "a calculated one from the Alexandria database"}, "ground_state": {"method": "r²SCAN", "program": "dft", "energy_above_hull_meV_per_atom": 35, "magnetic_order": "none"}, "notes_on_the_results": {"notes": ["The gradients are for atoms at rest. Vzz is the tensor's principal value of largest size, in 10²¹ V/m², and η its asymmetry. C_Q is the size of eQVzz/h, for ⁶³Cu, which has spin 3/2 and Q = −220 mb (Stone, IAEA, INDC(NDS)-0833, 2021). A site's number counts its element's sites in the structure's order. None is given as a value, since a gradient at Cu didn't settle.", "The gradient at Cu1 didn't settle, since its Vzz of about −0.20 changes by 0.08 on a coarser mesh of k-points.", "At Cu2, Vzz = +0.65 along b and η = 0.04, so ⁶³Cu has C_Q = 3.47 MHz and its NQR line at 1.74 MHz.", "By Löwdin's projections, Cu2's d orbitals hold 9.72 electrons, and dxy + dx²−y² − (dxz + dyz)/2 − dz² is +0.02, with z along the axis of Vzz. These counts move charge from anions to cations, so they compare only between sites with like neighbours, and to about 0.03 electron. A positive imbalance makes Vzz more positive, but uneven p orbitals, which aren't counted, often outweigh it.", "Vzz at other sites: Y −0.45 (with η = 0.95, so of unsure sign), Si +2.52.", "At another element's site that isn't called unsure, a coarser mesh of k-points may change the gradient by up to a quarter, or by 0.04 × 10²¹ V/m² where it is small."]}, "run_times": {"this_property": ["r²SCAN single point with electric field gradients, 2 runs (7 atoms): 10 s (1,920 k-points) and 19 s (3,822 k-points) on 16 vCPUs (AMD EPYC).", "r²SCAN single point (7 atoms, 972 k-points): 29 s on 4 vCPUs (AMD EPYC).", "Together these used 9.7 vCPU-minutes."]}}